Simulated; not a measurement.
{"formula": "FePS", "space_group": "P2_1/c", "property": "Seebeck coefficient against doping and temperature", "of": {"carriers": "holes"}, "method": {"name": "Boltzmann equation at a constant relaxation time, on r²SCAN's bands with spin–orbit coupling", "program": "The DFT code and BoltzTraP2 26.3.1", "known_error": "In our tests on 18 doped crystals with gaps under 1 eV in r²SCAN, it missed 76 measured coefficients by 24 μV/K in the median, and nine in ten by under 100."}, "notes": ["BoltzTraP2 interpolated the bands from 412 k-points that symmetry leaves distinct, and misses further points near the edges by about 1 meV.", "Each mass is that of one parabolic band with as many holes and the same conductivity or Seebeck coefficient. Those are of the holes alone, and count the undoped crystal's own among them.", "The values without an axis are for grains of all orientations side by side. In so low a symmetry the axes are the conductivity's principal ones, which are found anew at each doping and temperature.", "While one sign of carrier conducts, the coefficient depends on how the relaxation time changes with energy, and not on its length. The second set of values has scattering in proportion to the density of states, which in doped crystals missed measurements by more, nearly always falling short, and sometimes had the wrong sign.", "Doping only moves the Fermi level in the static crystal's bands, which is crude at 10²¹ per cm³. Phonon drag and polarons are left out, and whether the crystal can be so doped or so heated isn't calculated."], "caution": "Some of these results are doubtful; see the notes after them.", "structure": {"cell": {"a": 5.5, "b": 5.489, "c": 5.544, "beta": 111.11}, "sites": [["Fe", "4e", 0.2235, 0.0008, 0.2075], ["P", "4e", 0.3524, 0.6264, 0.1266], ["S", "4e", 0.1596, 0.1255, 0.8162]], "relaxed_in": "r²SCAN", "starting_structure": "a calculated one from the Materials Project"}, "values": {"net_doping_per_cm3": [1e+18, 1e+19, 1e+20, 1e+21], "seebeck_coefficient_microvolt_per_K": {"300 K": [719, 522, 328, 157], "600 K": [310, 594, 411, 217], "900 K": [-51, 84, 407, 248]}, "seebeck_coefficient_with_scattering_by_density_of_states_microvolt_per_K": {"300 K": [595, 398, 212, 81], "600 K": [-200, 478, 337, 158], "900 K": [-302, -239, 269, 204]}, "seebeck_coefficient_by_axis_microvolt_per_K": {"best conducting": {"300 K": [724, 526, 333, 163], "600 K": [559, 608, 416, 221], "900 K": [-190, 316, 431, 250]}, "second": {"300 K": [713, 515, 320, 145], "600 K": [178, 580, 400, 205], "900 K": [207, -50, 386, 239]}, "third": {"300 K": [719, 521, 329, 164], "600 K": [28, 573, 418, 225], "900 K": [-187, -92, 370, 264]}}, "conductivity_over_relaxation_time_1e18_per_ohm_m_s": {"300 K": [0.013, 0.13, 1.3, 11], "600 K": [0.02, 0.095, 0.93, 8.6], "900 K": [0.27, 0.27, 0.75, 6.7]}, "conductivity_over_relaxation_time_by_axis_1e18_per_ohm_m_s": {"best conducting": {"300 K": [0.02, 0.2, 2.0, 18], "600 K": [0.026, 0.15, 1.5, 14], "900 K": [0.32, 0.32, 1.2, 11]}, "second": {"300 K": [0.014, 0.14, 1.4, 12], "600 K": [0.022, 0.095, 0.92, 8.4], "900 K": [0.28, 0.3, 0.72, 6.3]}, "third": {"300 K": [0.0054, 0.053, 0.52, 4.6], "600 K": [0.013, 0.04, 0.39, 3.6], "900 K": [0.21, 0.19, 0.35, 3.0]}}, "undoped_seebeck_coefficient_microvolt_per_K": {"600 K": -40, "900 K": -66}, "undoped_seebeck_coefficient_with_scattering_by_density_of_states_microvolt_per_K": {"600 K": -427, "900 K": -306}, "undoped_seebeck_coefficient_by_axis_microvolt_per_K": {"best conducting": {"600 K": -258, "900 K": -203}, "second": {"600 K": 318, "900 K": 193}, "third": {"600 K": -177, "900 K": -197}}, "undoped_conductivity_over_relaxation_time_1e18_per_ohm_m_s": {"600 K": 0.019, "900 K": 0.27}, "undoped_conductivity_over_relaxation_time_by_axis_1e18_per_ohm_m_s": {"best conducting": {"600 K": 0.023, "900 K": 0.33}, "second": {"600 K": 0.019, "900 K": 0.28}, "third": {"600 K": 0.014, "900 K": 0.21}}, "undoped_carriers_of_each_sign_per_cm3": {"600 K": 8.6e+17, "900 K": 1.5e+19}, "fermi_level_below_the_valence_band_top_eV": {"300 K": [-0.14, -0.08, -0.02, 0.06], "600 K": [-0.34, -0.24, -0.12, 0.01], "900 K": [-0.38, -0.36, -0.24, -0.05]}, "conductivity_mass_in_electron_masses": {"300 K": [2.1, 2.1, 2.2, 2.5], "600 K": [3.0, 3.0, 3.0, 3.3], "900 K": [4.0, 4.0, 4.0, 4.2]}, "seebeck_mass_in_electron_masses": {"300 K": [5.8, 5.8, 5.9, 6.5], "600 K": [5.7, 5.7, 5.7, 5.5], "900 K": [5.0, 5.0, 5.0, 4.8]}, "highest_power_factor_over_relaxation_time_1e10_W_per_m_K2_s": {"300 K": 28, "600 K": 41, "900 K": 42}, "doping_at_that_power_factor_per_cm3": {"300 K": 1e+21, "600 K": 1e+21, "900 K": 1e+21}, "seebeck_coefficient_at_that_power_factor_microvolt_per_K": {"300 K": 157, "600 K": 217, "900 K": 248}, "gap_of_these_bands_eV": 0.66}, "ground_state": {"method": "r²SCAN", "program": "dft", "energy_above_hull_meV_per_atom": 37, "magnetic_order": "none"}, "notes_on_the_results": {"notes": ["The undoped crystal's own electrons and holes change the coefficient by 10 μV/K or more up to 10¹⁹ per cm³ at 600 K and up to 10²⁰ at 900 K, and the second set's often at heavier doping and lower temperature too. Those values, of which some even have their sign reversed, hang on the gap, and on giving electrons and holes the same relaxation time. r²SCAN usually makes a gap too narrow.", "The bands have a gap of 0.66 eV, against a gap of 0.67 eV without spin–orbit coupling.", "Within 0.3 eV of their top, the valence bands have maxima at the zone-boundary point k = (0, 0.5, 0.5) (one valley, shared by 2 bands), at the zone-boundary point k = (0.5, 0, 0) (one valley, 0.02 eV lower), at the zone-boundary point k = (0.5, 0.5, −0.5) (one valley, 0.16 eV lower), at the zone-boundary point k = (0.5, 0, 0) (one valley, 0.24 eV lower) and further off at other points. Here k is in the reciprocal axes of the conventional cell. Valleys with a barrier of under 15 meV between them count as one.", "The undoped values hang on the gap, and the coefficient above all on the assumption that electrons and holes have the same relaxation time. At 300 K the gap is too wide for the sums to give them.", "The highest power factor is sought among the dopings of 10¹⁷ to 10²¹ per cm³ that give the coefficient the carriers' own sign, and leave the Fermi level within 0.5 eV of the gap. At 300, 600 and 900 K it is still rising at one of those limits.", "The remaining notes are on the crystal's structure and ground state.", "The crystal lies 37 meV per atom above another structure of this formula, one from our own calculations in space group P2_1/c too but with its atoms arranged differently.", "At its size, the gap in r²SCAN is typically 20 to 40% too narrow, by our tests, and can be under half the real one."]}, "run_times": {"this_property": ["r²SCAN+SOC single point with band energies, 3 runs (12 atoms, 128 k-points): from 18 s (bands at 75 k-points) to 51 s (bands at 296 k-points) on 16 vCPUs (AMD EPYC), summing to 88 s.", "BoltzTraP2, band interpolation and Boltzmann transport (12 atoms, 16 bands, 412 irreducible k-points): 14 s on 4 vCPUs (AMD EPYC).", "BoltzTraP2, band interpolation and search for valleys (12 atoms, 16 bands, 412 irreducible k-points): 6 s on 4 vCPUs (AMD EPYC).", "Together these used 25 vCPU-minutes."]}}